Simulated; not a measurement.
{"property": "capture of carriers at a defect's level", "host": "β-Ga₂O₃", "formula": "Ga2O3", "space_group": "C2/m", "defect": "Ca on a site of Ga next to an interstitial H", "symbol": "Ca_Ga–H_i", "level": "(+1/0)", "lies_on": "site 2 of Ga's 2 kinds (6 O at a mean 2.00 Å in the crystal)", "series": ["Capture at the levels of Ca_Ga–H_i in β-Ga₂O₃", "Capture at the (+1/0) level of Ca_Ga in β-Ga₂O₃, alone and with a neighbouring defect", "Capture at the (+1/0) level of H_i in β-Ga₂O₃, alone and with a neighbouring defect"], "method": "Every value is calculated by DFT, and not measured, in our plane-wave PAW DFT code. Each is under its method's name: the screened hybrid HSE06; DD-r²SCAN, which is r²SCAN with a share of 1/ε∞ = 0.265 of unscreened exact exchange; the middle-range hybrid HISS; or plain r²SCAN, whose gap is too narrow. The cell has 170 sites, on r²SCAN's lattice, with one mean-value k-point and smooth cutoffs centred on 510 eV (HSE06 and HISS) and 540 eV (DD-r²SCAN and r²SCAN). Each charge's start came from a search of many sites, shapes and spins in r²SCAN and HSE06, on an earlier build. HSE06 relaxed those starts. To find two states that a downhill path joins, one charge's structure is then given the other charge and relaxed. Each method relaxed both states at those spins, and followed each along the line through the minima, with closed shells kept unpolarised. Lower electronic states were searched for at both minima's structures, and not at the other points. The points take a looser SCF tolerance than the default, which moved a test's energy by under 0.2 meV. Where the carrier leaves its orbital on the defect, the difference of the two curves is extended as a straight line. Levels have Kumagai and Oba's correction (Phys. Rev. B 89, 195205), and count from that method's own band edges. The ions beyond the cell are added, as a second vibration that a point charge displaces, to the relaxation energies, Huang–Rhys factors, light, barriers and cross-sections. Cross-sections follow Alkauskas, Yan and Van de Walle (Phys. Rev. B 90, 075202), on each method's anharmonic curves. All take HSE06's electron–phonon coupling with the bands within 26 meV of the edge, uncorrected for the cell's charge, and a point charge's Sommerfeld factor at HSE06's harmonic mean mass. That analysis is by our own code. There is no spin–orbit coupling, dispersion term, vibrational entropy or narrowing of the gap by vibrations.", "lab_check": {"result": "This kind missed most of the marks that were set before it was compared with measurements. Only its levels passed. The figures are HSE06's, mostly for Si, Ge and GaN, and no gate oxide or silicon nitride was checked.", "levels": "Passed in HSE06 and DD-r²SCAN, and missed in the other two. 55 of 57 were found, and missed by 0.13 eV on average (10% of the gap), and by up to 0.67. DD-r²SCAN's missed by 0.13, HISS's by 0.18 and r²SCAN's by 0.28. Differences within a host missed by 0.14 eV, which is 90% of their mean size, though those over 0.2 eV had the right sign in 93% of pairs. The only three in oxides (Ga₂O₃ and ZnO) were all about 0.4 eV too shallow (34 to 71% of their depth). HSE06's gaps of GaN and AlN are 8% too narrow, and the other hybrids' 5 to 16% too wide. Oxides' gaps may be further off.", "relaxation_energies": "Missed. 20 were too large by 0.17 eV on average (53% of the measured mean), as an offset and not a factor, and the other hybrids' were larger still. In GaN about 0.07 eV of that comes from how the measured ones are defined. Changes within a host were good to 28%, and those over 0.1 eV had the right sign in 96% of pairs. Ten phonon energies were 37% too low, largely as they leave out the ions beyond the cell.", "light": "Missed. All 16 energies were too low, by 0.45 eV on average (17%; DD-r²SCAN's missed by 12% and HISS's by 11%) and by up to 1.3 in ZnO, though changes over 0.2 eV within a host all had the right sign. Ten widths in GaN were within 11% on average, but their order was unreliable.", "cross_sections": "Missed badly. 30 of 44 got a value. The 16 that release under three times their relaxation energy were off by a median factor of 10, and by up to 10⁵. The other 14 were off by a median factor of about 6,000, and by up to 10¹⁰ or more, nearly all too low, as were all 7 at attractive centres.", "barriers": "Missed. The cross-sections' own had a value for only 11, which missed by 0.02 eV on average, or as much as their size. Of the 16 classical barriers on the curves, 8 were under 0.1 eV, and the rest were 0.12 to 2.3 eV. So a high barrier or a small cross-section here doesn't show that the real capture is slow."}, "known_error": "A random sample, of 69 levels of 25 defects, was repeated in HSE06 in a cell about twice as large, at one k-point. In gaps over 2 eV the levels moved by 0.3% of the gap on average, the relaxation energies by 1.5% of their mean and the barriers by 5% of theirs. In narrower gaps those were 1.3%, 7% and 27%, the last mostly in a few cases. Cross-sections typically moved under twofold, but at worst by over 10⁵ (in Ge). By the later, fuller set of those repeats, about one in nine distances between the minima, and one in seven Huang–Rhys factors, moved by 10% or more. Searching 26 crossings in all coordinates changed their barriers by about 20% of their mean, and lowered 5 by over 0.1 eV. In a small cell, VASP's HSE06 repeated 172 sums of the two relaxation energies to 0.3% of their mean in the wider gaps, and to 0.5% in the narrower. In one more it ended in another electronic state, and was 55% higher. A barrier that rests on an extended curve is rough. Searching 61 defects again, with three times the random moves, found a lower state at 7 of their 183 stable charges (4%).", "definitions": "Q is the mass-weighted distance along the straight line from the higher charge's minimum (x = 0) to the lower's (x = 1). A charge's relaxation energy is its energy at the other's structure above its own minimum. Its phonon energy is from the cell's curvature along Q about that minimum, and its Huang–Rhys factor counts the phonons in its relaxation. A barrier on the curves is the least classical energy at which the two states meet, with the carrier at its band's edge. Tunnelling or a crossing off the line can make a real activation energy far lower, and a repulsive centre's field adds to it. Marcus's is (released − λ)²/4λ, for the mean relaxation energy λ, where the two are within twofold. A capture is inverted if it releases more than the final charge's relaxation energy. Light's energies are vertical ones, between the level and that band's edge. They're given where they lie in the gap and both charges keep the carrier on the defect, and don't show that it glows. A width is at half height, for a Gaussian. It takes one vibration along the line for all those in the cell, and so is narrower than they would give wherever soft and stiff ones both take part. A cross-section is for direct capture by many phonons alone, into one final structure, and is the coefficient over √(3kT/m), with the density-of-states mass. It leaves out capture through excited or hydrogen-like states, other vibrations, Auger capture and light, so a real one can be far larger. The carrier is taken to be in its band, though many oxides trap holes by themselves. A host's atom between the sites, with an empty site beside it, has sometimes just swung aside by about 1 Å, with its bonds whole. A small v is a vacancy.", "notes_with_values_in_HSE06_unless_they_name_another_method": ["In this host HSE06 traps a hole with no defect, about 0.24 eV from its band's edge. So a defect binds one only by as much as its level is deeper than that.", "Some of these results are doubtful; see the notes after them."], "band_gap_eV": {"HSE06": 4.21, "DD-r²SCAN": 5.54, "HISS": 5.39, "r²SCAN": 3.02}, "level_above_valence_band_eV": {"HSE06": 0.49, "DD-r²SCAN": 1.26, "HISS": 1.1, "r²SCAN": -0.08}, "distance_between_the_minima_u½Å": {"HSE06": 2.77, "DD-r²SCAN": 2.93, "HISS": 3.0, "r²SCAN": 0.81}, "longest_move_of_an_atom_Å": {"HSE06": 0.22, "DD-r²SCAN": 0.24, "HISS": 0.24, "r²SCAN": 0.04}, "part_of_each_relaxation_energy_from_ions_beyond_the_cell_eV": 0.3, "states": [{"charge": 1, "net_spin_μB": 1, "structure_in_HSE06": "One H lies between the sites, with 1 O at 0.99 Å. One Ca lies on a 6-fold site of Ga, with 6 O at 2.14 to 2.31 Å. Those two atoms are 3.09 Å apart.", "relaxation_is_a_rough_one_from_an_extended_curve_in": "HSE06 and r²SCAN", "relaxation_energy_eV": {"HSE06": 0.93, "DD-r²SCAN": 1.22, "HISS": 1.33, "r²SCAN": 0.36}, "phonon_energy_meV": {"HSE06": 29, "DD-r²SCAN": 30, "HISS": 30, "r²SCAN": 26}, "Huang_Rhys_factor": {"HSE06": 26.0, "DD-r²SCAN": 34.0, "HISS": 38.0, "r²SCAN": 6.2}}, {"charge": 0, "net_spin_μB": 0, "structure_in_HSE06": "One H lies between the sites, with 1 O at 0.99 Å. One Ca lies on a 6-fold site of Ga, with 6 O at 2.15 to 2.33 Å. Those two atoms are 3.11 Å apart.", "relaxation_energy_eV": {"HSE06": 1.31, "DD-r²SCAN": 1.46, "HISS": 1.52, "r²SCAN": 0.4}, "phonon_energy_meV": {"HSE06": 35, "DD-r²SCAN": 36, "HISS": 36, "r²SCAN": 37}, "Huang_Rhys_factor": {"HSE06": 33.0, "DD-r²SCAN": 36.0, "HISS": 38.0, "r²SCAN": 6.6}}], "electron_capture": {"reaction": "Ca_Ga–H_i(+1) + e⁻ → Ca_Ga–H_i(0)", "centre": "attractive", "energy_released_eV": {"HSE06": 3.72, "DD-r²SCAN": 4.28, "HISS": 4.3, "r²SCAN": 3.1}, "barrier_rests_on_an_extended_curve_in": "r²SCAN", "barrier_on_the_curves_eV": {"r²SCAN": "over 2.5"}, "Marcus's_barrier_eV": {"HSE06": 1.51, "DD-r²SCAN": 1.62, "HISS": 1.45, "r²SCAN": "over 2.5"}, "emitted_light_eV": {"HSE06": 2.41, "DD-r²SCAN": 2.82, "HISS": 2.77, "r²SCAN": 2.7}, "its_width_at_0_K_eV": {"HSE06": 0.57, "DD-r²SCAN": 0.59, "HISS": 0.59, "r²SCAN": 0.4}, "absorbed_light_that_frees_the_carrier_eV": {"DD-r²SCAN": 5.49}, "doubts_on_the_cross_section": "An attractive centre often captures much faster through its hydrogen-like states.", "direct_multiphonon_cross_section_at_300_K_cm²": {"HSE06": "under 1e-24", "DD-r²SCAN": "under 1e-24", "HISS": "under 1e-24", "r²SCAN": "under 1e-24"}, "in_HSE06": {"coupling_eV_per_u½Å": 0.004, "coupling_taken_at": "Ca_Ga–H_i(+1)", "Sommerfeld_factor_at_300_K": 7.7}}, "hole_capture": {"reaction": "Ca_Ga–H_i(0) + h⁺ → Ca_Ga–H_i(+1)", "centre": "neutral", "energy_released_eV": {"HSE06": 0.49, "DD-r²SCAN": 1.26, "HISS": 1.1, "r²SCAN": -0.08}, "barrier_rests_on_an_extended_curve_in": "HSE06, DD-r²SCAN and r²SCAN", "barrier_on_the_curves_eV": {"HSE06": 0.07, "DD-r²SCAN": 0.0, "HISS": 0.01}, "Marcus's_barrier_eV": {"HSE06": 0.09, "DD-r²SCAN": 0.0, "HISS": 0.02, "r²SCAN": 0.14}, "absorbed_light_that_frees_the_carrier_eV": {"HSE06": 1.8, "DD-r²SCAN": 2.72, "HISS": 2.62, "r²SCAN": 0.32}, "doubts_on_the_cross_section": "A value over 1.1e-14 cm² passes what s-wave scattering allows at 300 K, so it only shows that the capture is very fast.", "direct_multiphonon_cross_section_at_300_K_cm²": {"HSE06": 4.8e-15, "DD-r²SCAN": 5.3e-14, "HISS": 3.4e-14, "r²SCAN": 2.1e-17}, "its_range_among_the_hybrids_in_decades": 1.0, "in_HSE06": {"coupling_eV_per_u½Å": 0.038, "coupling_taken_at": "Ca_Ga–H_i(+1)", "Sommerfeld_factor_at_300_K": 1.0, "coefficient_at_300_K_cm³_per_s": 2.9e-08, "cross_section_cm²": {"150 K": 3.8e-15, "450 K": 5.8e-15}, "its_activation_energy_near_300_K_eV": 0.01}}, "agreement_between_methods": {"the_level_lies": {"in the gap's lower half": "HSE06, DD-r²SCAN and HISS", "outside the gap": "r²SCAN"}, "the_lower_barrier_on_the_curves_is": {"the hole's": "HSE06, DD-r²SCAN, HISS and r²SCAN"}, "the_electron's_capture_is": {"inverted": "HSE06, DD-r²SCAN, HISS and r²SCAN"}, "the_hole's_capture_is": {"not inverted": "HSE06, HISS and r²SCAN", "inverted": "DD-r²SCAN"}, "range_of_λ_among_the_hybrids_as_percent_of_its_mean": 24}, "atoms_in_HSE06": {"orbital_that_takes_the_carrier": "By Löwdin's projections at x = 0.5 and one k-point, which can make like atoms differ, it has 66% on O7 (mostly p) and 10% on O9 (mostly p), and 5% on the half of the atoms that is furthest from the defect.", "bonds_and_near_distances_that_change_most_Å_from_+1_to_0": ["O7–Ga4 2.070 → 1.888", "O7–Ca1 2.310 → 2.182", "Ga4–O10 1.965 → 2.086", "Ga5–O7 1.904 → 1.793", "O8–Ga6 2.109 → 2.042", "O9–Ga7 1.978 → 1.923"], "columns": "atom | place at x = 0, in Å from the defect's middle | move to x = 1, in Å | moments at x = 0 and 1, in μB | Bader charges likewise", "nearest_atoms": ["H1 | 0.69 1.12 -0.81 | 0.00 0.01 -0.01 | 0.00 0.00 | 0.63 0.63", "Ca1 | -0.69 -1.12 0.81 | 0.00 -0.03 -0.03 | 0.01 0.00 | 1.60 1.59", "O1 | -0.16 0.69 -0.52 | 0.00 0.01 0.00 | 0.00 0.00 | -1.35 -1.35", "O2 | 2.04 1.83 -1.42 | 0.01 0.01 0.00 | 0.00 0.00 | -1.35 -1.35", "O3 | -2.80 -1.16 0.47 | -0.02 0.01 0.02 | 0.01 0.00 | -1.36 -1.36", "O4 | 1.37 -1.16 1.66 | 0.00 0.02 0.02 | 0.00 0.00 | -1.37 -1.37", "Ga1 | -0.90 0.39 -2.25 | -0.01 -0.01 0.00 | 0.00 0.00 | 1.98 1.97", "O5 | -0.83 0.55 2.34 | 0.00 0.00 0.00 | 0.00 0.00 | -1.36 -1.36", "O6 | -0.82 -2.84 2.33 | 0.00 0.01 0.03 | 0.00 0.00 | -1.36 -1.36", "O7 | -0.29 -2.99 -0.48 | 0.07 0.06 0.10 | 0.79 0.00 | -0.82 -1.36", "Ga2 | 2.62 1.90 0.35 | 0.00 0.00 0.00 | 0.00 0.00 | 1.97 1.97", "Ga3 | -0.74 2.01 1.00 | 0.01 -0.01 -0.01 | 0.00 0.00 | 2.05 2.05", "Ga4 | -0.70 -4.34 1.03 | 0.02 0.10 -0.13 | 0.01 0.00 | 2.05 2.05", "Ga5 | -0.87 -2.74 -2.28 | 0.07 -0.01 0.21 | 0.01 0.00 | 1.98 1.97", "O8 | 1.21 -4.23 1.58 | 0.02 -0.02 0.03 | 0.01 0.00 | -1.34 -1.35", "O9 | 2.03 -4.17 -1.46 | 0.09 -0.05 -0.04 | 0.06 0.00 | -1.31 -1.34", "O10 | -0.85 -5.78 2.36 | 0.00 0.02 -0.04 | 0.00 0.00 | -1.35 -1.35", "Ga6 | 1.06 -5.75 3.03 | -0.01 0.02 -0.03 | 0.00 0.00 | 2.05 2.05", "Ga7 | 2.40 -5.71 -2.64 | 0.02 -0.01 -0.01 | 0.00 0.00 | 2.05 2.05"]}, "curves_in_HSE06": {"columns": "x | Q in u½Å | the cell's energy in eV above its own minimum, of Ca_Ga–H_i(+1) | of Ca_Ga–H_i(0). Brackets mark a point that the curve leaves out, as one charge's electrons are changing their state there or before it, and a dash one that wasn't obtained.", "points": ["-1.86 | -5.17 | 2.601 | 6.888", "-1.36 | -3.78 | 1.397 | 4.929", "-0.89 | -2.46 | 0.598 | 3.299", "-0.44 | -1.21 | 0.145 | 1.998", "0.00 | 0.00 | 0.000 | 1.016", "0.25 | 0.69 | 0.046 | 0.588", "0.50 | 1.39 | 0.179 | 0.269", "0.75 | 2.08 | 0.368 | 0.069", "1.00 | 2.77 | (0.531) | 0.000", "1.36 | 3.77 | (0.739) | 0.152", "1.71 | 4.73 | – | 0.615", "2.05 | 5.69 | – | 1.415", "2.40 | 6.66 | – | 2.616"]}, "host_crystal": {"primitive_cell_Å": ["0.0000 3.0398 0.0000", "-1.3888 0.0000 5.6410", "6.1283 -1.5199 0.0022"], "supercell_matrix": [[-2, -2, -1], [-4, 1, 0], [1, -1, -2]], "nearest_image_Å": 12.6, "means_over_directions_in_r²SCAN": {"optical_permittivity": 3.78, "static_permittivity": 11.0, "mean_longitudinal_optical_phonon_meV": 80}, "masses_of_one_band_and_valley_in_HSE06": {"electron": {"density_of_states": 0.27, "harmonic_mean": 0.27}, "hole": {"density_of_states": 3.7, "harmonic_mean": 3.6}}}, "notes_on_the_results": {"notes_with_values_in_HSE06_unless_they_name_another_method": ["In DD-r²SCAN the carrier changes its orbital on the defect between the minima. The curves keep to one orbital, so barriers beyond that change are less sure.", "In r²SCAN the level lies outside the gap, so one of the two charges would give up its carrier to a band."]}, "run_times": ["HSE06 relaxation and search for lower electronic states in our DFT code, 3 runs (171 atoms): 22 to 30 s each on one H100.", "HSE06 in our DFT code: both charges' relaxations, the points of both curves, and the searches for lower electronic states (171 atoms): 229 s on one H100.", "HSE06 relaxation of the perfect supercell, and band edges in the primitive cell, in our DFT code (170 atoms): 19 s on one H200.", "HSE06 electron–phonon couplings with the band edges in our DFT code (171 atoms): 173 s on one H100.", "DD-r²SCAN in our DFT code: both charges' relaxations, the points of both curves, and the searches for lower electronic states (171 atoms): 282 s on one H100.", "DD-r²SCAN relaxation of the perfect supercell, and band edges in the primitive cell, in our DFT code (170 atoms): 17 s on one H200.", "HISS in our DFT code: both charges' relaxations, the points of both curves, and the searches for lower electronic states (171 atoms): 285 s on one H100.", "HISS relaxation of the perfect supercell, and band edges in the primitive cell, in our DFT code (170 atoms): 51 s on one H200.", "r²SCAN in our DFT code: both charges' relaxations, the points of both curves, and the searches for lower electronic states (171 atoms): 890 s on 32 vCPUs (Intel Xeon 6975P-C).", "r²SCAN relaxation of the perfect supercell, and band edges in the primitive cell, in our DFT code (170 atoms): 20 s on 32 vCPUs (AMD EPYC)."]}